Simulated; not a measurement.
{"formula": "BeSiN2", "space_group": "Pna2_1", "property": "barrier to an ion's migration", "of": {"ion": "Be", "charge": 2, "mechanism": "vacancy", "path": "the easiest"}, "method": {"name": "HSE06 in a supercell, on paths from nudged elastic bands in the learned potential PET-MAD", "program": "The DFT code, with UPET 0.3.1 and ASE 3.30 for the paths", "known_error": "In our tests on 21 barriers of charged defects in insulators, nearly all of them vacancies, HSE06 missed the measured one by 0.16 eV on average and was too low in 17, where r²SCAN missed by 0.13 eV."}, "notes": ["The barrier is the least energy, above the lowest form of one isolated vacancy, at which the hops that were found join into an endless path. The energy to make the vacancy, its binding to other defects, and zero-point motion are left out.", "The potential's own values and the size corrections come from structures that the learned potential PET-MAD relaxed and DFT didn't. The potential was trained on r²SCAN, and has no notion of charge.", "Each energy has its own size correction, for the strain between the defect and its periodic copies, which the potential finds in a cell of 256 atoms. By a sum over point charges, the charge's interaction with its copies makes the barrier too high by about 0.9 eV divided by the static permittivity, which wasn't calculated.", "HSE06 samples the supercell's whole zone with one special k-point.", "Fixed settings of the search for hops, unless a run says otherwise: BFGS relaxes the defect's forms to 0.015 eV/Å or for 150 steps, whichever comes first. A band starts with 5 to 9 images between its ends, and has springs of 1 eV/Å² and the improved tangent. FIRE moves it to 0.3 eV/Å or for 25 steps, and then, with its top image climbing and looser limits for the others, to 0.04 eV/Å or for 80 steps. A band that passes a resting place is split there. A top image that hasn't settled is then moved on its own, by BFGS. A hop is given up if its ends relax to other places, if over 0.12 eV/Å is left on its top image, or if an atom jumps over 2.2 Å between images. In a larger cell BFGS relaxes each form and saddle to 0.01 eV/Å or for 110 steps, with a saddle kept from moving along its band. Any band still running 120 minutes into the search is stopped, and so is any relaxation at 180 minutes.", "Fixed settings of DFT's correction of a hop: it takes up to 10 quasi-Newton steps, which start from the potential's force constants and move no atom over 0.2 Å. They end once the next is predicted to change the energy by under 0.02 eV, or 0.06 after the last that is allowed, and that change is added. A saddle whose first forces reach 0.15 eV/Å (rms) is also tested by a step off it, if any step is left. HSE06 takes its own such steps after the semilocal functional's, from that one's geometry and force constants wherever it has settled the cell.", "The remaining notes are on the crystal's structure and ground state.", "The gap in r²SCAN is typically 20 to 30% too narrow, by our tests."], "caution": "Some of these results are doubtful; see the notes after them.", "structure": {"cell": {"a": 4.971, "b": 5.741, "c": 4.673}, "sites": [["Be", "4a", 0.083, 0.1253, 0], ["Si", "4a", 0.0851, 0.6251, -0.0003], ["N", "4a", 0.0847, 0.1281, 0.3795], ["N", "4a", 0.0791, 0.6221, 0.374]], "relaxed_in": "r²SCAN", "starting_structure": "a measured one from the Crystallography Open Database"}, "values": {"barrier_eV": 2.01, "path_crosses_the_crystal": "along c", "hops_calculated_in_DFT": [{"between": "two Be sites", "length_Å": 2.87, "saddle_above_the_lowest_form_eV": 2.01}, {"between": "two Be sites", "length_Å": 2.87, "direction": "along ⟨210⟩", "saddle_above_the_lowest_form_eV": 2.06}], "neighbours_of_the_moving_ion": {"at_the_limiting_saddle": "2 N at 1.51 to 1.61 Å", "nearest_other_atom_there": "Si at 2.35 Å", "nearest_N_there_had_they_not_moved": "1.34 to 1.57 Å", "nearest_N_when_it_is_on_its_lattice_site": "4 at 1.77 Å"}, "size_correction_in_the_barrier_eV": -0.1, "by_the_learned_potential_alone": {"barrier_eV": 1.97, "energies_along_the_limiting_hop_without_size_correction_eV": [0.0, 0.94, 2.07, 1.59, 0.94, 0.51, 0.0], "limiting_hop_bows_by_Å": 0.4}}, "ground_state": {"method": "r²SCAN", "program": "dft", "energy_above_hull_meV_per_atom": 0, "magnetic_order": "none"}, "notes_on_the_results": {"notes": ["The supercell has 64 atoms and repeats every 8.9 Å, with the crystal's lattice held. The vacancy is made by removing Be²⁺, against a uniform background charge, so no polaron goes with it. The lattice is r²SCAN's, and HSE06's own could give another barrier. The potential has no notion of charge, so its own energies may be those of another charge.", "For comparison, r²SCAN by the DFT code puts the limiting saddle 1.99 eV above the same form of the vacancy, with the same correction for the cell's size, where HSE06 has 2.01.", "On the vacancy and the saddle as r²SCAN had relaxed them, HSE06 found forces of 0.06 and 0.04 eV/Å (rms), so small that the gain from relaxing was only estimated.", "HSE06's barrier was sought only for the easiest path. In the semilocal functional, the easiest path takes 1.99 eV, and joining hops into one network in all three directions takes 2.05 eV, by a calculation that rests partly on structures which only the potential relaxed.", "In the supercell the potential has 2.07 eV for the saddle that limits its own easiest path, and on the same structures, with no atom moved, a second potential, PET-OMat, has 2.18 eV.", "The search follows a limited number of forms and hops, and can miss a lower path. Of 4 candidate hops, 2 were followed to a saddle."]}, "run_times": {"this_property": ["HSE06 single point, 4 runs: from 9 s (16 atoms, 36 k-points) to 16 s (63 atoms, 1 k-point, charged cell) on 16 vCPUs (AMD EPYC), summing to 55 s.", "r²SCAN single point, 8 runs: from 6 s (16 atoms, 36 k-points) to 10 s (63 atoms, 1 k-point, charged cell) on 4 vCPUs (AMD EPYC), summing to 73 s.", "The learned potential PET-MAD, relaxations and nudged elastic bands for a vacancy's hops (63 atoms, at least 2 paths, minima and saddles relaxed again with 255 atoms): 2.4 min on 16 vCPUs (Intel Xeon).", "The learned potential PET-MAD, finite-difference Hessian to precondition DFT's steps, 3 runs (63 atoms): 48 to 57 s each on 4 vCPUs (AMD EPYC), summing to 2.6 min.", "Together these used 68 vCPU-minutes."]}}